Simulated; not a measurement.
{"formula": "Nb2O2(SO4)3", "space_group": "Pna2_1", "property": "point defect", "of": {"defect": "C on O's site", "site": ["O", "4a", 0.2121, 0.4693, 0.0445]}, "method": {"name": "DD-RSH-CAM supercell at one k-point, with the atoms held where r²SCAN left them after a search in PBEsol, and corrected for its size", "program": "VASP 6.6.1, with our DFT code for the band gap and the permittivities, and pydefect 0.10.1 for the correction", "known_error": "Four deep acceptors' levels were 0.4 to 1.2 eV deeper than measured."}, "notes": ["Charges from +2 to −2 were calculated, in a supercell of 76 atoms whose images lie 8.7 Å apart. There, at one mean-value k-point, away from Γ, VASP relaxed 18 defect structures with PBEsol, and then, with r²SCAN, the best at each charge that the defect held. A relaxation stops, often at its first step in the second functional, once it is predicted to gain under 4 meV more in the first or 8 meV in the second, and that gain is counted. One that runs out of steps may have up to 50 meV left. The size correction (after Kumagai and Oba) uses a static permittivity of 5.2 to 10.8 by axis. Of three sites it is on the one that is lowest at a charge of −2, by 0.06 and 0.54 eV in PBEsol. Its other charges were started only there, and on another site its levels may differ. Of the 14 sites that O has, only three were calculated.", "Only the nearest neighbours are listed, so longer bonds may be left out.", "The remaining notes are on the crystal's structure and ground state.", "In a wide-gap oxide of Ti, V, Nb, Ta, Mo or W, the gap in r²SCAN is typically 0 to 15% below the measured edge of absorption, by our tests."], "caution": "Some of these results are doubtful; see the notes after them.", "values": {"host_band_gap_eV": 7.09, "stable_charges": [2, 1, 0, -1, -2], "transition_levels": [{"charges": "+2/+1", "above_valence_band_eV": 2.84, "below_conduction_band_eV": 4.25}, {"charges": "+1/0", "above_valence_band_eV": 5.0, "below_conduction_band_eV": 2.09}, {"charges": "0/-1", "above_valence_band_eV": 5.68, "below_conduction_band_eV": 1.4}, {"charges": "-1/-2", "above_valence_band_eV": 6.46, "below_conduction_band_eV": 0.63}]}, "structure": {"cell": {"a": 9.964, "b": 11.889, "c": 8.686}, "sites": [["Nb", "4a", 0.0646, 0.1242, 0], ["Nb", "4a", 0.1193, 0.6205, 0.0459], ["S", "4a", 0.0542, 0.1392, 0.4323], ["S", "4a", 0.1675, 0.496, 0.6546], ["S", "4a", 0.2413, 0.3562, 0.1101], ["O", "4a", 0.0074, 0.0389, 0.5185], ["O", "4a", 0.0386, 0.7667, 0.9661], ["O", "4a", 0.0533, 0.4615, 0.5463], ["O", "4a", 0.0581, 0.1161, 0.2694], ["O", "4a", 0.0691, 0.1312, 0.8069], ["O", "4a", 0.1141, 0.5739, 0.7689], ["O", "4a", 0.1234, 0.6497, 0.2348], ["O", "4a", 0.1282, 0.8218, 0.5386], ["O", "4a", 0.137, 0.281, 0.0421], ["O", "4a", 0.1869, 0.1733, 0.4917], ["O", "4a", 0.2121, 0.4693, 0.0445], ["O", "4a", 0.2368, 0.3996, 0.7109], ["O", "4a", 0.2425, 0.3546, 0.2736], ["O", "4a", 0.2459, 0.0627, 0.0427]], "relaxed_in": "r²SCAN", "starting_structure": "a measured one from the Crystallography Open Database"}, "ground_state": {"method": "r²SCAN", "program": "our DFT code", "energy_above_hull_meV_per_atom": 0, "magnetic_order": "none"}, "notes_on_the_results": {"notes": ["VASP then ran DD-RSH-CAM on five of the defect's structures and on the perfect cell, with the atoms held. Those are the states that were stable in r²SCAN or might become so, and the hybrid hasn't tested any other charge. The valence-band top is the perfect cell's highest level, moved by r²SCAN's step from its k-point to the true top, and the gap of 7.1 eV is DD-RSH-CAM's by our DFT code. DD-RSH-CAM's share of exact exchange falls from 100% at short range to 33% at long range, which is the inverse of the crystal's electronic permittivity, and is half way between at 0.4 Å. Where a band edge is made of d levels whose shell isn't full, DD-RSH-CAM's gap can be far too wide: by 1 to 3 eV in the monoxides from MnO to NiO (Liu et al., 2020, J. Phys.: Condens. Matter 32, 015502). In our tests it is 0.7 eV too wide in TiO₂, whose shell is empty, and in LiCoO₂, whose cobalt has no moment, it is 6.5 eV where HSE06 gives 4.2.", "As the Fermi level rises through the gap, the defect's charge goes from +2 to +1, then 0, then −1, then −2. (+2/+1) lies 2.84 eV above the valence-band top and 4.25 eV below the conduction-band bottom. (+1/0) lies 5.00 eV above the valence-band top and 2.09 eV below the conduction-band bottom. (0/−1) lies 5.68 eV above the valence-band top and 1.40 eV below the conduction-band bottom. (−1/−2) lies 6.46 eV above the valence-band top and 0.63 eV below the conduction-band bottom.", "Counting from the valence-band top, the study from r²SCAN's energies, in HSE06's gap of 4.7 eV, has (+2/+1) at 1.95 eV; (+1/0) at 3.35 eV; (0/−1) at 3.75 eV; (−1/−2) at 4.53 eV. That puts (+2/+1) 2.80 eV, (+1/0) 1.40 eV, (0/−1) 1.00 eV and (−1/−2) 0.22 eV below HSE06's conduction-band bottom.", "At a charge of −2, it has 1 S at 1.55 Å and 1 Nb at 1.88 Å, where O had 1 S at 1.49 Å and 1 Nb at 2.02 Å, and lies 0.5 Å off the site. At a charge of −1, with one unpaired electron and 87% of the atoms' spin on one C, one Nb and one O, it has 1 S at 1.61 Å and 1 Nb at 1.95 Å, where O had 1 S at 1.49 Å and 1 Nb at 2.02 Å, and lies 0.5 Å off the site. At a charge of 0, it has 1 O at 1.39 Å, 1 S at 1.67 Å and 1 Nb at 1.90 Å, where O had 1 S at 1.49 Å and 1 Nb at 2.02 Å, and lies 0.4 Å off the site, and one O atom has moved 1.4 Å towards the defect's site. At a charge of +1, with one unpaired electron and 73% of the atoms' spin on one Nb, it has 1 O at 1.29 Å and 1 Nb at 2.00 Å, where O had 1 S at 1.49 Å and 1 Nb at 2.02 Å (of which 1 S is now 1.74 Å away), and lies 0.4 Å off the site, and one O atom has moved 1.5 Å towards the defect's site. At a charge of +2, it has 1 O at 1.26 Å, where O had 1 S at 1.49 Å and 1 Nb at 2.02 Å (of which 1 Nb is now 2.36 Å away and 1 S is now 1.83 Å away), and lies 0.9 Å off the site, and 2 O atoms have moved 0.9 to 1.0 Å towards the defect's site.", "At a charge of +1, DD-RSH-CAM leaves a force of 3.0 eV/Å, net of any in the perfect cell, on an atom, so that state might gain up to some tenths of an eV by relaxing.", "In the study in r²SCAN, the last electron at a charge of −1 and −2 is bound hardly more deeply, if at all, than one that traps itself in the perfect crystal, which gains 0.91 eV with its self-interaction avoided. So it may belong or pass to the host, and those charges may not be stable."]}, "run_times": {"this_property": ["Our DFT code, r²SCAN DFPT permittivity and Born charges with their ground state (76 atoms, 12 k-points, further k-points of its own for the field's response): 1.9 min on 16 vCPUs (Intel Xeon).", "Our DFT code, RPA@r²SCAN dielectric matrix at one q-point with its ground state (76 atoms, 1 k-point, 4,292 empty bands, 100 eV screening cutoff): 6.7 min on 16 vCPUs (Intel Xeon).", "Our DFT code, DD-RSH-CAM single point (76 atoms, 4 k-points): 5.5 min on 32 vCPUs (Intel Xeon).", "Our DFT code, DD-RSH-CAM's screened stand-in single point with band energies (76 atoms, 4 k-points, bands at 3 k-points): 7.0 min on 32 vCPUs (Intel Xeon).", "Our DFT code, r²SCAN single point (76 atoms, 12 k-points): 90 s on 4 vCPUs (Intel Xeon Platinum 8124M).", "Our DFT code, HSE06 single point with band energies (76 atoms, 4 k-points, bands at 3 k-points): 6.2 min on 32 vCPUs (Intel Xeon).", "Our DFT code, r²SCAN single point with band energies (76 atoms, 24 k-points, bands at 4 k-points): 94 s on 4 vCPUs (Intel Xeon 6975P-C).", "Our DFT code, r²SCAN DFPT Γ-point phonons, permittivity and Born charges with their ground state (76 atoms, 12 k-points, further k-points of its own for the field's response): 11 min on 16 vCPUs (Intel Xeon 6975P-C).", "pydefect, finite-size charge corrections, 23 runs: 2 to 4 s each on 4 vCPUs, summing to 57 s.", "Its runs, timed or not, include those on the perfect crystal, and the semilocal search for the defect's structures."]}}